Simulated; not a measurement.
{"formula": "BaF2", "space_group": "Pnma", "property": "Seebeck coefficient against doping and temperature", "of": {"carriers": "electrons"}, "method": {"name": "Boltzmann equation at a constant relaxation time, on r²SCAN's bands with spin–orbit coupling", "program": "The DFT code and BoltzTraP2 26.3.1", "known_error": "In our only tests with gaps over 1 eV in r²SCAN, on three oxides and TiCoSb, whose gaps reach 2.2 eV, it fell short of all 14 measured coefficients, typically by a third."}, "notes": ["BoltzTraP2 interpolated the bands from 80 k-points that symmetry leaves distinct, and misses further points near the edges by about 3 meV.", "Each mass is that of one parabolic band with as many electrons and the same conductivity or Seebeck coefficient.", "The values without an axis are for grains of all orientations side by side.", "While one sign of carrier conducts, the coefficient depends on how the relaxation time changes with energy, and not on its length. The second set of values has scattering in proportion to the density of states, which in doped crystals missed measurements by more, nearly always falling short, and sometimes had the wrong sign.", "Doping only moves the Fermi level in the static crystal's bands, which is crude at 10²¹ per cm³. Phonon drag and polarons are left out, and whether the crystal can be so doped or so heated isn't calculated.", "The remaining notes are on the crystal's structure and ground state.", "A real form can lie above another if it is made at high pressure or temperature. DFT can also misrank two forms, as r²SCAN puts rutile above anatase, and hcp Co above bcc.", "The gap of a halide in r²SCAN is typically 25 to 35% too narrow, by our tests."], "values": {"net_doping_per_cm3": [1e+18, 1e+19, 1e+20, 1e+21], "seebeck_coefficient_microvolt_per_K": {"300 K": [-462, -267, -101, -33], "600 K": [-557, -360, -178, -62], "900 K": [-618, -421, -232, -85]}, "seebeck_coefficient_with_scattering_by_density_of_states_microvolt_per_K": {"300 K": [-413, -222, -69, -18], "600 K": [-502, -306, -126, -31], "900 K": [-555, -358, -170, -42]}, "seebeck_coefficient_by_axis_microvolt_per_K": {"a": {"300 K": [-462, -268, -102, -34], "600 K": [-558, -362, -180, -64], "900 K": [-621, -424, -235, -87]}, "b": {"300 K": [-462, -268, -102, -32], "600 K": [-557, -360, -177, -62], "900 K": [-618, -421, -232, -89]}, "c": {"300 K": [-462, -267, -100, -34], "600 K": [-555, -358, -176, -59], "900 K": [-616, -419, -230, -79]}}, "conductivity_over_relaxation_time_1e18_per_ohm_m_s": {"300 K": [0.036, 0.36, 3.6, 35], "600 K": [0.036, 0.35, 3.5, 34], "900 K": [0.035, 0.35, 3.5, 33]}, "conductivity_over_relaxation_time_by_axis_1e18_per_ohm_m_s": {"a": {"300 K": [0.031, 0.31, 3.1, 32], "600 K": [0.031, 0.31, 3.1, 31], "900 K": [0.031, 0.31, 3.1, 30]}, "b": {"300 K": [0.045, 0.45, 4.4, 42], "600 K": [0.044, 0.44, 4.4, 42], "900 K": [0.043, 0.43, 4.3, 41]}, "c": {"300 K": [0.032, 0.32, 3.2, 31], "600 K": [0.031, 0.31, 3.1, 30], "900 K": [0.031, 0.31, 3.0, 28]}}, "fermi_level_above_the_conduction_band_bottom_eV": {"300 K": [-0.07, -0.01, 0.09, 0.4], "600 K": [-0.2, -0.08, 0.07, 0.39], "900 K": [-0.35, -0.17, 0.03, 0.37]}, "conductivity_mass_in_electron_masses": {"300 K": [0.78, 0.78, 0.79, 0.81], "600 K": [0.79, 0.79, 0.8, 0.82], "900 K": [0.81, 0.81, 0.81, 0.85]}, "seebeck_mass_in_electron_masses": {"300 K": [0.78, 0.78, 0.79, 1.1], "600 K": [0.82, 0.82, 0.85, 1.1], "900 K": [0.88, 0.88, 0.91, 1.0]}, "highest_power_factor_over_relaxation_time_1e10_W_per_m_K2_s": {"300 K": 4.2, "600 K": 14, "900 K": 27}, "doping_at_that_power_factor_per_cm3": {"300 K": 6e+20, "600 K": 6e+20, "900 K": 6e+20}, "seebeck_coefficient_at_that_power_factor_microvolt_per_K": {"300 K": -45, "600 K": -83, "900 K": -118}, "with_a_coefficient_of_at_least_100_microvolt_per_K": {"highest_power_factor_over_relaxation_time_1e10_W_per_m_K2_s": {"300 K": 3.8, "600 K": 14}, "doping_at_that_power_factor_per_cm3": {"300 K": 6e+19, "600 K": 4e+20}, "seebeck_coefficient_at_that_power_factor_microvolt_per_K": {"300 K": -129, "600 K": -101}}, "gap_of_these_bands_eV": 7.72}, "structure": {"cell": {"a": 6.692, "b": 4.042, "c": 7.929}, "sites": [["Ba", "4c", 0.2492, 0.25, 0.1161], ["F", "4c", 0.3578, 0.25, 0.4308], ["F", "4c", 0.4699, 0.25, 0.8305]], "relaxed_in": "r²SCAN", "starting_structure": "a calculated one from the Materials Project"}, "ground_state": {"method": "r²SCAN", "program": "dft", "energy_above_hull_meV_per_atom": 20, "magnetic_order": "none"}, "notes_on_the_results": {"notes": ["The bands have a gap of 7.72 eV, against a gap of 7.75 eV without spin–orbit coupling.", "Within 0.3 eV of their bottom, the conduction bands have minima at Γ (one valley) and at Γ (one valley, 0.21 eV higher).", "The highest power factor is sought among the dopings of 10¹⁷ to 10²¹ per cm³ that give the coefficient the carriers' own sign, and leave the Fermi level within 0.5 eV of the gap. At 300 and 600 K its coefficient is under 100 μV/K in size, so the carriers' own conduction of heat would leave a poor thermoelectric.", "The remaining notes are on the crystal's structure and ground state.", "The crystal lies 20 meV per atom above another structure of this formula, a measured one (COD 9009004) in space group Fm-3m."]}, "run_times": {"this_property": ["r²SCAN+SOC single point with band energies, 2 runs (12 atoms, 54 k-points): 11 s (bands at 45 k-points) and 17 s (bands at 59 k-points) on 16 vCPUs (AMD EPYC).", "BoltzTraP2, band interpolation and Boltzmann transport (12 atoms, 24 bands, 80 irreducible k-points): 6 s on 4 vCPUs (AMD EPYC).", "BoltzTraP2, band interpolation and search for valleys (12 atoms, 24 bands, 80 irreducible k-points): 2 s on 4 vCPUs (AMD EPYC).", "Together these used 8.0 vCPU-minutes."]}}